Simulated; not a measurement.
{"formula": "Rb3ZnCl5", "space_group": "I4/mcm", "property": "relaxed structure and formation energy", "method": {"name": "r²SCAN+rVV10", "program": "dft"}, "notes": ["A learned potential took the relaxation's first steps, and DFT finished it. No distortion of lower symmetry was looked for, except any that an order of spins or orbitals brings, so the crystal may be unstable against one.", "The hull is built from a list of measured and predicted phases of these elements, in the same method. Most of those were relaxed by a learned potential and then loosely by DFT, which in a few left the potential's cell as it was.", "A label such as Rb1 counts that element's sites, in the structure's order.", "The formation energy is relative to bcc Rb, hcp Zn and Cl₂ molecules.", "Our list of phases has no other structure of this formula, so none was compared.", "The gap of a halide in r²SCAN+rVV10 is typically 25 to 35% too narrow, by our tests."], "structure": {"cell": {"a": 8.656, "c": 14.056}, "sites": [["Rb", "4a", 0, 0, 0.25], ["Rb", "8h", 0.159, 0.659, 0], ["Zn", "4b", 0, 0.5, 0.25], ["Cl", "4c", 0, 0, 0], ["Cl", "16l", 0.1469, 0.6469, 0.3467]], "relaxed_in": "r²SCAN+rVV10", "before_relaxation": {"source": "a calculated one from the Alexandria database", "space_group": "I4/mcm", "cell": {"a": 9.018, "c": 14.377}, "sites": [["Rb", "4a", 0, 0, 0.25], ["Rb", "8h", 0.1661, 0.6661, 0], ["Zn", "4b", 0, 0.5, 0.25], ["Cl", "4c", 0, 0, 0], ["Cl", "16l", 0.142, 0.642, 0.3466]]}}, "values": {"formation_energy_eV_per_atom": -2.065, "energy_above_hull_meV_per_atom": 0, "cohesive_energy_eV_per_atom": 3.26, "band_gap_eV": 4.95, "gap_is_direct": false, "least_direct_gap_eV": 4.99, "density_g_per_cm3": 3.15, "volume_Å3_per_atom": 29.25, "magnetic_order": "none", "dimensions_of_bonding": 3, "is_polar": false, "nearest_neighbours_Å": {"Zn–Cl": 2.25, "Rb–Cl": 3.21}, "neighbours": {"Rb1": "10 Cl (2 at 3.51 and 8 at 3.58 Å)", "Rb2": "8 Cl (2 at 3.21, 2 at 3.26 and 4 at 3.42 Å)", "Zn": "4 Cl at 2.25 Å [ZnCl₄ tetrahedron]", "Cl1": "6 Rb (4 at 3.26 and 2 at 3.51 Å)", "Cl2": "1 Zn at 2.25 Å and 5 Rb (1 at 3.21, 2 at 3.42 and 2 at 3.58 Å)"}, "shortest_distances_of_other_pairs_Å": {"Rb–Rb": 3.89}, "lowest_mixture_of_other_formulas": [{"formula": "Rb2ZnCl4", "space_group": "Pnma", "share_of_atoms": 0.778, "formation_energy_eV_per_atom": -1.991, "structure_is_from": "the Materials Project"}, {"formula": "RbCl", "space_group": "Pm-3m", "share_of_atoms": 0.222, "formation_energy_eV_per_atom": -2.282, "structure_is_from": "the Materials Project"}], "energy_above_that_mixture_meV_per_atom": -9}, "notes_on_the_results": {"notes": ["The RbCl in the mixture lies 5 meV per atom below its usual form, which is in space group Fm-3m (COD 9009736).", "The relaxed crystal is itself among the listed phases, one built by analogy with a form of Cs₃ZnCl₅.", "No moments survive from a start with parallel spins.", "The band gap is indirect, from the zone-boundary point k = (0, 0, 1) to Γ. The least direct gap lies at Γ. Here k is in the reciprocal axes of the conventional cell."], "on_the_method": {"known_error": "On compounds with a large volume per atom in our tests, it missed measured formation enthalpies by 0.06 eV per atom and volumes by 1.7% on average. Its competing phases and elements may have used any of our builds. Put on one zero, their energies agreed within 0.13 meV per atom in nine of ten, but about one magnetic run in fifty ended in another state."}}, "run_times": {"relaxation_and_ground_state": ["The learned potential PET-MAD, first guess at the structure, which DFT may not use (18 atoms): 13 s on 4 vCPUs (AMD EPYC).", "r²SCAN+rVV10 single point, 2 runs (18 atoms): 19 s (16 k-points, spin-polarised) and 23 s (75 k-points) on 4 vCPUs (Intel Xeon).", "r²SCAN+rVV10 relaxation (18 atoms, 16 k-points, 5 steps): 21 s on 4 vCPUs (Intel Xeon).", "r²SCAN+rVV10 single point with band energies, 2 runs (18 atoms, 16 k-points): 6 s (bands at 26 k-points) and 8 s (bands at 37 k-points) on 16 vCPUs (AMD EPYC).", "Together these used 8.8 vCPU-minutes."]}}